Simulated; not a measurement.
{"formula": "TiTaNi4", "space_group": "P4/mmm", "property": "optical response and colour of a metal", "method": {"name": "r²SCAN", "program": "dft", "known_error": "In our tests on 21 metals, its reflectance near 633 nm missed the measured one by 4 percentage points in the median, but by 19 to 28 in copper, TiN and AuAl₂, and in an earlier test by 38 in VN."}, "notes": ["The spectrum is that of independent particles, without local fields or spin–orbit coupling. The free electrons' damping isn't calculated, but taken as 0.1 eV. The transitions between bands are smeared by 0.1 eV, and their lifetimes, which would smooth peaks and dips, are left out.", "A reflectance is a flat surface's at normal incidence, and the colour is that of its mirror reflection in daylight. They and ε are means over polarisations. The film is free-standing and has that mean ε, and the sunlight is AM1.5G. The sphere is far smaller than the wavelength, and a value for a range is a mean over photon energy.", "The lowest plasmon is taken as the first energy at which ε₁ rises through zero with an ε₂ under 2, or under 5 if that zero is sharp. The strongest peak of energy loss can lie far higher. Over 8 eV ε₁ often grazes zero, so the plasmon can be many eV wide, and another zero could have counted. Its energy hasn't been tested against measurement."], "structure": {"cell": {"a": 3.104, "c": 7.83}, "sites": [["Ti", "1a", 0, 0, 0], ["Ta", "1d", 0.5, 0.5, 0.5], ["Ni", "2g", 0, 0, 0.333], ["Ni", "2h", 0.5, 0.5, 0.1638]], "relaxed_in": "r²SCAN", "starting_structure": "a calculated one from the Open Quantum Materials Database"}, "values": {"unscreened_plasma_energy_of_free_electrons_eV": 4.0, "least_unscreened_plasma_energy_over_polarisations_eV": 2.8, "polarisation_of_plasmon_and_onset": "across c", "lowest_plasmon_eV": 13.86, "interband_onset_eV": null, "reflectance_percent": {"450 nm": 63, "550 nm": 52, "633 nm": 47, "650 nm": 46}, "permittivity_at_633_nm": {"ε1": 20, "ε2": 16}, "interband_ε2": {"0.5 eV": 39, "0.75 eV": 21, "1 eV": 12, "1.25 eV": 15, "1.5 eV": 15, "2 eV": 16, "3 eV": 34, "5 eV": 12}, "colour_CIELAB": {"L*": 77, "a*": 0, "b*": -9, "C*": 9}, "sunlight_absorbed_by_an_opaque_piece_percent": 47, "daylight_through_a_10_nm_film_percent": 16, "width_of_hyperbolic_range_eV": 0.0, "absorption_of_a_small_sphere_in_water_um2_per_um3": {"400 to 700 nm": 6.0, "700 to 1350 nm": 5.1}, "mean_interband_ε2_from_800_to_2500_nm": 18}, "ground_state": {"method": "r²SCAN", "program": "dft", "energy_above_hull_meV_per_atom": 56, "magnetic_order": "none"}, "notes_on_the_results": {"notes": ["The free electrons' plasma energy is 4.00 eV (4.5 across c and 2.8 along c). The plasmon is given for light polarised across c, where the crystal conducts best. That polarisation's ε₁ first rises through zero at 1.08 eV, but with an ε₂ of 13 that is too damped to count as a plasmon. The lowest zero that is sharp, or has little loss, is the plasmon at 13.86 eV.", "Up to 8 eV, the mean ε₂ of the transitions between bands has a local peak of 42 at 2.8 eV. For light polarised across c, the ε₂ of the transitions between bands is already over 1 at 0.3 eV, the lowest energy that is looked at, so no onset is given. A clear window, in which it stays under 1 just above the plasmon, is looked for only where the plasmon lies under 5 eV.", "At 633 nm, depending on the polarisation, it reflects 45% across c and 50% along c, a contrast of 5 points.", "Between 0.5 and 5 eV, a small sphere of it in water absorbs with its most prominent peak at 1.05 eV, where its cross-section for each volume is 6.4 μm² per μm³ and ε is −1.9 + 13i for the polarisation that absorbs most. By 5 eV that cross-section has risen further, to 43. The sphere's plasmon needs ε₁ near −3.5 and a small ε₂.", "From 0.68 eV to 1.08 eV, ε₁ is negative for one polarisation and positive for another. But to count as hyperbolic it has to be larger in size than ε₂ in both, and no such range is 0.05 eV wide. Within that stretch it comes nearest at 0.87 eV, where ε is −17 + 19i across c and 12 + 14i along c."]}, "run_times": {"this_property": ["r²SCAN single point with independent-particle optics (6 atoms, 768 k-points, 192-point k-mesh for the optics, 105 bands, k·p interpolation between the k-points): 49 s on 4 vCPUs (AMD EPYC)."]}}